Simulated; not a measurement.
{"formula": "SrMn2S4", "space_group": "Fdd2", "property": "magnetocrystalline anisotropy and orbital moments", "method": {"name": "r²SCAN with spin–orbit coupling, in the projected form, by second variation, without the spins' canting", "program": "dft", "known_error": "Our tests hardly cover such a crystal, and so don't give its error. r²SCAN has no unique form for spins that can tilt. On 60 random magnets with small cells, in the DFT code but with older PAW data and coarser k-meshes, the spin–orbit part in its multicollinear form, which we trust less, differed from the projected form's by a median of 21%, and had the other sign for 6."}, "notes": ["The anisotropy is for 0 K, and includes the dipolar energy. We haven't tested the orbital moments against measurements.", "An element's sites are numbered as they come in the structure.", "The remaining notes are on the crystal's structure and ground state.", "r²SCAN can choose the wrong magnetic order, or give one to a crystal that really has none."], "caution": "Some of these results are doubtful; see the notes after them.", "structure": {"cell": {"a": 11.177, "b": 14.021, "c": 7.877}, "sites": [["Sr", "8a", 0, 0, 0], ["Mn", "16b", 0.0977, 0.0984, 0.5883], ["S", "16b", 0.0503, 0.1249, 0.305], ["S", "16b", 0.111, 0.4172, 0.1168]], "relaxed_in": "r²SCAN", "starting_structure": "a calculated one from the Alexandria database"}, "values": {"anisotropy_constant_MJ_per_m3": 0.62, "anisotropy_energy_meV_per_magnetic_atom": 0.3, "easy_axis": "b", "hard_axis": "a", "direction_is_clear_of_the_known_error": null, "orbital_moments_μB": {"spins along b": {"Mn": -0.001}, "spins along c": {"Mn": 0.004}}}, "ground_state": {"method": "r²SCAN", "program": "dft", "energy_above_hull_meV_per_atom": 40, "magnetic_order": "antiferromagnetic"}, "notes_on_the_results": {"notes": ["In the calculated order, spins are opposed in all of the Mn–Mn pairs at 3.50 Å and in all at 3.52 Å. The real crystal's pattern can be another.", "These values may be far off, even in sign, since it is an insulator whose Mn has 4 of one spin's d orbitals, and none of the other's, over 80% full.", "Spin–orbit coupling is added to the collinear state by second variation. In r²SCAN the spin moments within atomic spheres are Mn ±3.57, S2 ±0.05 μB. Without spin–orbit coupling, and on a rough k-mesh, the gap is about 0.8 eV.", "The easiest direction comes out as b. Spins along c cost 0.300 meV per magnetic atom more, and along a, the hardest, 0.407. The barrier between the first two is K = 0.62 MJ/m³. In our tests on insulators semilocal functionals have missed by as much as this K, so which direction is easiest is in some doubt.", "In meV per magnetic atom, the energy along c less that along b is made of +0.287 from spin–orbit coupling in second variation and +0.014 from the dipolar fields between the atoms (without a sample's shape). Half the change in each element's spin–orbit energy is Sr +0.001, Mn +0.299, S −0.013. That splits what two elements cause together equally between them, and would add up to the first part if second order were exact.", "Orbital moments are means over a site's atoms, projected on orthogonalised (Löwdin) atomic orbitals, in second variation, and positive where parallel to the atom's spin.", "The dipolar part is summed over the spin density of the run without spin–orbit coupling. It leaves out each atom's field on itself, taking an atom to be all the points that lie nearest to it. With touching spheres as the atoms, it would be +0.020 meV per magnetic atom, in place of +0.014.", "In its projected form, r²SCAN sees the spin density only along the direction that is being tested, so a tilt of the spins away from that direction has no exchange field. Symmetry lets the spins cant when they lie along some of these directions. The projected form leaves out the energy of that canting, which can exceed the whole anisotropy, and reverse its sign. Second variation in the multicollinear form, which includes canting but can also give an ion a false anisotropy, above all one of spin ½, would make the whole energy along c less that along b +0.299 meV per magnetic atom, in place of +0.300.", "The finest k-mesh has 504 points, with a smearing of 0.05 eV. The directions are compared by their free energies at that smearing. The PAW data and the cutoff, of 528 eV, are the defaults of the DFT code.", "The remaining notes are on the crystal's structure and ground state.", "Without a U, the gap in r²SCAN of a compound with moments on an open d shell can be several times too narrow."]}, "run_times": {"this_property": ["r²SCAN single point (14 atoms, 63 k-points, spin-polarised): 36 s on 4 vCPUs (Intel Xeon).", "NumPy and SciPy, dipolar sum over the spin density: 12 s on 4 vCPUs (Intel Xeon).", "r²SCAN single point with force-theorem magnetic anisotropy, continued from the converged state, 2 runs (14 atoms, 63 k-points, 504-point k-mesh for the non-self-consistent bands, spin-polarised): 7.1 to 9.1 min each on 4 vCPUs (Intel Xeon).", "Together these used 68 vCPU-minutes."]}}